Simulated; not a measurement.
{"formula": "Ca2Ni3Ga5", "space_group": "Ibam", "property": "electric field gradients and quadrupole couplings", "method": {"name": "r²SCAN", "program": "our DFT code", "known_error": "In our tests on 74 crystals, none a known magnet or with a U, 83 quadrupole couplings lay typically 10% from the measured ones, but small ones can be far off, and in four salts with nearly degenerate d orbitals Fe's Mössbauer splittings were mostly 1.6 to 3 times too large."}, "notes": ["The gradients are for atoms at rest. Vzz is the tensor's principal value of largest size. A coupling is the size of eQVzz/h, for the isotope's tabulated quadrupole moment Q (Stone, IAEA, INDC(NDS)-0833, 2021). A site's number counts its element's sites in the structure's order.", "The gradients are those of the magnetic state, whose order, uneven filling of the orbitals or slight distortion can give a site a gradient or an asymmetry that the structure's symmetry forbids. Where it makes a site's atoms differ, the largest is given. An NQR line leaves out the hyperfine field of that order, which would split it."], "caution": "Some of these results are doubtful; see the notes after them.", "structure": {"cell": {"a": 9.756, "b": 12.294, "c": 5.56}, "sites": [["Ca", "8j", 0.2257, 0.3567, 0], ["Ni", "4a", 0, 0, 0.25], ["Ni", "8j", 0.0892, 0.6441, 0], ["Ga", "4b", 0.5, 0, 0.25], ["Ga", "8g", 0, 0.2104, 0.25], ["Ga", "8j", 0.1727, 0.0888, 0]], "relaxed_in": "r²SCAN", "starting_structure": "a calculated one from the Alexandria database"}, "values": {"sites": {"Ca": {"Vzz_1e21_V_per_m2": 1.33, "asymmetry": 0.33, "isotope": "43Ca", "quadrupole_coupling_size_MHz": 1.31, "highest_NQR_line_MHz": 0.278}, "Ni1": {"Vzz_1e21_V_per_m2": 1.92, "asymmetry": 0.81, "isotope": "61Ni", "quadrupole_coupling_size_MHz": 7.54, "highest_NQR_line_MHz": 4.16}, "Ni2": {"Vzz_1e21_V_per_m2": -2.07, "asymmetry": 0.39, "isotope": "61Ni", "quadrupole_coupling_size_MHz": 8.12, "highest_NQR_line_MHz": 4.16}, "Ga1": {"Vzz_1e21_V_per_m2": -8.48, "asymmetry": 0.74, "Vzz_axis": "along b", "isotope": "69Ga", "quadrupole_coupling_size_MHz": 35.0, "highest_NQR_line_MHz": 19.1}, "Ga2": {"Vzz_1e21_V_per_m2": 4.42, "asymmetry": 0.99, "isotope": "69Ga", "quadrupole_coupling_size_MHz": 18.3, "highest_NQR_line_MHz": 10.5}, "Ga3": {"Vzz_1e21_V_per_m2": -8.21, "asymmetry": 0.71, "Vzz_axis": "towards a neighbouring Ni", "isotope": "69Ga", "quadrupole_coupling_size_MHz": 34.0, "highest_NQR_line_MHz": 18.3}}}, "ground_state": {"method": "r²SCAN", "program": "our DFT code", "energy_above_hull_meV_per_atom": 35, "magnetic_order": "ferromagnetic", "kind_of_order_is_decided_in_this_method": false}, "notes_on_the_results": {"notes": ["By Löwdin's projections, Ga1's p orbital along the axis of Vzz holds 0.89 electrons, and the two across it 0.73 each on average; Ga2's p orbital along the axis of Vzz holds 0.70 electrons, and the two across it 0.84 each on average; Ga3's p orbital along the axis of Vzz holds 0.90 electrons, and the two across it 0.74 each on average. These counts move charge from anions to cations, so they compare only between sites with like neighbours, and to about 0.03 electron. In our tests an imbalance of under 0.2 electron followed the gradient poorly.", "The gradient at Ni1 and Ni2 is less sure than the known error says. In our repeats of gradients over 0.3 × 10²¹ V/m² that passed our other checks, our DFT code's and VASP's sizes differed by over a quarter at 17 of 48 sites of Ni and 12 of 44 of Ir, against 4% of all others.", "At Ca, Ni1 and Ni2, a coarser mesh of k-points may change the gradient by up to a quarter, or by 0.04 × 10²¹ V/m² where it is small.", "Where the asymmetry is near 1, Vzz's sign and axis say little.", "The remaining notes are on the crystal's structure and ground state.", "The magnetic order is undecided, since the lowest states are too close to rank with confidence. DFT often gives a metal weak moments that the real one lacks, so this one's may not be real."]}, "run_times": {"this_property": ["Our DFT code, r²SCAN single point with electric field gradients, 2 runs (20 atoms, spin-polarised): 2.6 min (288 k-points) and 2.7 min (576 k-points) on 16 vCPUs.", "Our DFT code, r²SCAN single point (20 atoms, 288 k-points, spin-polarised): 1.9 min on 16 vCPUs (AMD EPYC).", "Together these used 1.9 vCPU-hours."]}}